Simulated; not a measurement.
{"formula": "Cd0.75Ag0.25S", "space_group": "P6_3mc", "property": "random alloy", "of": {"alloy": "Cd1-xAgxS", "x": 0.25}, "method": {"name": "r²SCAN+rVV10 on a special quasirandom cell of 64 atoms, at 0 K and without the entropy of mixing", "program": "The DFT code, and icet 4.0 for the arrangement", "known_error": "We have no test on such alloys, and in our tests on eight alloys of two metals, the mixing energy missed the measured or fitted one by 17 meV per atom on average, and by 48 in Cu–Au."}, "notes": ["The distances are means over each shared site's 4 nearest atoms.", "The formation energy is relative to fcc Ag, hcp Cd and orthorhombic S₈."], "caution": "Some of these results are doubtful; see the notes after them.", "values": {"mixing_energy_meV_per_atom": 36.2, "interaction_parameter_eV_per_shared_site": 0.386, "formation_energy_eV_per_atom": -0.514, "net_spin_moment_μB_per_atom": 0.0, "density_g_per_cm3": 4.88, "volume_Å3_per_atom": 24.37, "volume_above_vegards_law_percent": 0.4, "mean_nearest_neighbour_distances_Å": {"Cd–S": 2.52, "Ag–S": 2.47}}, "structure": {"cell": {"a": 4.09, "c": 6.731}, "sites": [[{"Cd": 0.75, "Ag": 0.25}, "2b", "1/3", "2/3", 0], ["S", "2b", "1/3", "2/3", 0.3729]], "relaxed_in": "r²SCAN+rVV10", "starting_structure": "one between the relaxed CdS and AgS, both begun in the structure of CdS, which is a measured one from the Crystallography Open Database"}, "ground_state": {"method": "r²SCAN+rVV10", "program": "dft", "energy_above_hull_meV_per_atom": 100}, "notes_on_the_results": {"notes": ["The cell has no gap in r²SCAN+rVV10, so HSE06 wasn't run.", "Among measured and predicted phases the hull is of CdS (P6_3mc), AgS2 (Pa-3) and Ag2S (P2_1/c), and lies 64 meV per atom below the end members in this structure, from which the mixing energy is taken.", "The mixing energy takes the end members on the cell's own k-points, and would be 36.0 meV per atom with them on their usual meshes. In our tests on small cells of metals, the k-points left errors of up to 4 meV per atom in the mixing energy.", "Neither end member was found to have moments, and the cell was started with parallel spins on Ag. Another cell, which was started without spin, gave a mixing energy of 36.2 meV per atom, at x = 0.25. No other start was tried, so a lower state may exist.", "The cell ended with next to no moment.", "The structure is the supercell's average, in CdS's symmetry, and the atoms lie up to 0.13 Å from its sites. A learned potential took the relaxation's first steps, and DFT finished it."]}, "run_times": {"this_property": ["r²SCAN+rVV10 single point, 2 runs (4 atoms): 6 s (144 k-points, spin-polarised) and 7 s (486 k-points) on 4 vCPUs (AMD EPYC).", "r²SCAN+rVV10 relaxation (4 atoms, 144 k-points, 5 steps): 4 s on 4 vCPUs (AMD EPYC 9R45).", "r²SCAN+rVV10 single point with band energies, 2 runs (4 atoms, 144 k-points): 6 s (bands at 3 k-points) and 7 s (bands at 64 k-points) on 4 vCPUs (AMD EPYC).", "The learned potential PET-MAD, first guess at the structure, which DFT may not use (4 atoms): 11 s on 4 vCPUs (AMD EPYC).", "r²SCAN+rVV10 single point, 11 runs: from 5 s (4 atoms, 405 k-points, light settings) to 17 s (4 atoms, 1,024 k-points) on 4 vCPUs (AMD EPYC), summing to 1.8 min.", "r²SCAN+rVV10 single point, 4 runs: from 7 s (8 atoms, 250 k-points, spin-polarised, light settings) to 2.9 min (64 atoms, 4×4×4 k-mesh) on 16 vCPUs (AMD EPYC), summing to 5.7 min.", "r²SCAN+rVV10 relaxation (4 atoms, 600 k-points, 5 steps): 11 s on 4 vCPUs (AMD EPYC).", "r²SCAN+rVV10 relaxation, 4 runs: from 14 s (4 atoms, 2,890 k-points, 5 steps) to 9.6 min (64 atoms, 3×3×3 k-mesh, spin-polarised, 5 steps) on 16 vCPUs (AMD EPYC), summing to 20 min.", "r²SCAN+rVV10 single point with band energies (4 atoms, 600 k-points, bands at 218 k-points): 13 s on 4 vCPUs (AMD EPYC).", "The learned potential PET-OMat, relaxations of the shaken end members, with the choice of their supercell (64 atoms): 36 s on 4 vCPUs (AMD EPYC).", "icet and the learned potential PET-OMat, search for a special quasirandom structure, and its relaxation to start DFT from (64 atoms): 39 s on 4 vCPUs (AMD EPYC).", "Together these used 7.2 vCPU-hours.", "Its runs, timed or not, include those on its pure end members."]}}